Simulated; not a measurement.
{"formula": "HfTe5", "space_group": "Cmcm", "property": "dilute substitutional solute", "of": {"solute": "W"}, "method": {"name": "r²SCAN+rVV10 supercell, relaxed in a fixed cell and corrected for its strain", "program": "dft", "known_error": "In pure non-magnetic metals, plain r²SCAN missed 22 measured heats of solution by 0.13 eV on average and up to 0.5, 32 changes of volume by 0.6 Å³ and up to 3.8, with transition metals' the worst, and 18 bindings with a vacancy by 0.07 eV and up to 0.2, and all three heats at saturation were 0.3 to 0.7 eV too high; no compound was checked."}, "notes": ["One atom of W took the place of one of Hf or Te in a supercell of 60 atoms that repeats every 12.4 Å, and the atoms were relaxed in the fixed cell. Each of four unlike sites was calculated.", "An element's sites are numbered in the order in which the structure lists them.", "The values leave out spin–orbit coupling."], "caution": "Some of these results are doubtful; see the notes after them.", "structure": {"cell": {"a": 3.997, "b": 14.731, "c": 13.71}, "sites": [["Hf", "4c", 0, 0.184, 0.25], ["Te", "4c", 0, 0.8335, 0.25], ["Te", "8f", 0, 0.2891, 0.0657], ["Te", "8f", 0, 0.4294, 0.6495]], "relaxed_in": "r²SCAN+rVV10", "starting_structure": "a measured one from the Crystallography Open Database"}, "values": {"replaces": "Hf", "heat_of_solution_from_its_element_eV": 0.9, "chemical_potential_of_the_replaced_atom_for_that_heat_from_its_element_eV": -3.02, "heat_of_solution_at_saturation_eV": 1.24, "change_of_volume_Å3_per_solute_atom": -6.1, "solute_moment_μB": 0.7}, "ground_state": {"method": "r²SCAN+rVV10", "program": "dft", "energy_above_hull_meV_per_atom": 0, "magnetic_order": "none"}, "notes_on_the_results": {"notes": ["Its heat of solution on Hf is 0.90 eV, counted from bcc W (space group Im-3m). That is for the growth of the host that favours the solute most, with a chemical potential, counted from the element at 0 K, of −3.02 eV for Hf, in equilibrium with elemental Te. The heat would be 2.88 eV on Te2, 3.03 eV on Te3 and 4.99 eV on Te1, in the growth that favours each. So those differences needn't be site preferences. The W prefers the site of Hf to that of Te2 by 2.00 eV where the host is grown poorest in Hf, and the site of Hf to that of Te2 by 1.85 eV where it is poorest in Te. At saturation the heat on Hf is 1.24 eV, with chemical potentials, counted from the elements at 0 K, of −0.34 eV for W and −3.02 eV for Hf, in equilibrium with elemental Te and solid WTe₂ from the Materials Project. The higher the heat at saturation, the less dissolves.", "With the W on Hf, relaxing moves the nearest atoms: 8 Te by 0.04 to 0.16 Å inwards. The W ends 0.13 Å off the site, and as nearest neighbours has 8 Te at 2.83 to 2.86 Å. By the cell's stress and the host's bulk modulus, each atom of W would shrink the crystal by 6.1 Å³, or 18% of a mean atom's volume. The W has a moment of 0.72 μB. A real solute's may fluctuate or be screened, which this calculation can't show, and its size and heat depend on it. The cell has a net moment of 0.89 μB, along the solute's.", "On Te2 the W would change the volume by −1.8 Å³, ends 1.16 Å off the site, has next to no moment, and has 6 Te at 2.69 to 2.83 Å and 1 Hf at 2.79 Å. On Te3 it would change the volume by +15.2 Å³, ends 2.40 Å off the site, has a moment of 0.31 μB, and has 5 Te at 2.54 to 2.78 Å.", "With the W on Te1, a check fails. It seems to shift the Fermi level of so small a supercell, which can make its energy far too high. That bears only on a much dearer site's figure.", "No site between the atoms was calculated. Each cell was relaxed again after the W had been pushed 0.3 Å off its place, so that no symmetry could hold it. That gained no more than 0.02 eV. A lower form may still have been missed. Zero-point motion and the entropy of vibrations are left out.", "Only the neutral solute was calculated. The host's bands only touch or overlap slightly, so the real crystal may have a gap, and a charged solute may then cost less.", "The remaining notes are on the crystal's structure and ground state.", "The ground state's bands, in r²SCAN+rVV10, touch or overlap only slightly, and that functional can close a real gap.", "Spin–orbit coupling takes the ground state's density of states at the Fermi level from 0.04 to 0.01 per eV per atom."]}, "run_times": {"this_property": ["Choice of a supercell: 5 s on 16 vCPUs (Intel Xeon).", "r²SCAN+rVV10 single point (12 atoms, 360 k-points): 38 s on 16 vCPUs (AMD EPYC).", "r²SCAN+rVV10 single point, 11 runs: from 49 s (12 atoms, 360 k-points) to 5.3 min (60 atoms, 72 k-points, spin-polarised) on 16 vCPUs (AMD EPYC), summing to 28 min.", "r²SCAN+rVV10 relaxation in a fixed cell, 15 runs (60 atoms, 8 k-points): from 43 s (6 steps) to 5.1 min (spin-polarised, 8 steps) on 16 vCPUs (AMD EPYC), summing to 36 min.", "Together these used 17 vCPU-hours.", "Its runs, timed or not, include those on the perfect crystal, but not any shared ones behind its elements' energies and its competing phases."]}}